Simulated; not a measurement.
{"formula": "Li", "space_group": "Im-3m", "property": "the elastic constants, and the bulk, shear and Young's moduli", "method": {"name": "small strains, starting from the crystal as relaxed in SCAN", "program": "VASP 6.6.1", "run_in": "SCAN", "as_run": ["VASP left the PAW compensation charge out of the functional (LNOAUGXC), except in each run's rough start in PBEsol.", "VASP strained the relaxed crystal, in SCAN."], "in_general": "The cell is strained slightly along each independent direction, its atoms are relaxed, and the elastic constants are read from the stresses, in the ground state's own method and magnetic order. The moduli are Hill's means for a dense polycrystal at 0 K. They say how a perfect crystal gives at first, and nothing of when it yields or breaks. Our DFT code, VASP or ABINIT gives the forces and stresses, and our own scripts fit the constants to them. Outside our DFT code they also relax the atoms, and they correct VASP's stress for its cutoff."}, "notes": ["VASP strained the relaxed crystal, in SCAN."], "caution": "Some of these results are doubtful; see the notes after them.", "structure": {"cell": {"a": 3.469}, "sites": [["Li", "2a", 0, 0, 0]], "relaxed_in": "SCAN", "starting_structure": "a measured one from the Crystallography Open Database"}, "values": {"bulk_modulus_in_GPa": 13, "shear_modulus_in_GPa": 4.1, "Young's_modulus_in_GPa": 11}, "notes_on_the_results": {"notes": ["Elastic constants in GPa (atoms relaxed under strains of about 2%): C₁₁ = 13.9, C₁₂ = 12.9, C₄₄ = 11.1.", "A polycrystal, by Hill's mean: bulk modulus 13.2 GPa, shear modulus 4.1 GPa, Young's modulus 11.1 GPa, Poisson's ratio 0.36. The crystal is so anisotropic that the mean is only a rough guide, since Reuss's and Voigt's bounds put the shear modulus between 1.3 and 6.9 GPa.", "VASP left the PAW compensation charge out of the functional (LNOAUGXC), except in each run's rough start in PBEsol. The crystal was first relaxed again with that setting, which made its volume 0.7% larger. This calculation doesn't test the error that LNOAUGXC itself brings.", "Each strained cell's stress is from a further run on its relaxed atoms, which was restarted until that stress changed by under 0.004 GPa."]}, "run_times": {"this_calculation": ["VASP, SCAN single point for the elastic constants, 3 runs (1 atom): from 16 s (6×6×6 k-mesh, light settings) to 11 min (27×27×27 k-mesh, restarted until its stress was steady) on 4 vCPUs, summing to 21 min.", "The learned potential PET-OMat, finite-difference Hessian to precondition DFT's relaxation for the elastic constants, 5 runs (1 atom): 2 to 15 s each on 4 vCPUs, summing to 41 s.", "VASP, SCAN relaxation for the elastic constants, 3 runs (1 atom, 3 steps): from 76 s (13×13×13 k-mesh) to 2.2 min (18×18×18 k-mesh) on 4 vCPUs, summing to 5.2 min.", "VASP, SCAN relaxation in a fixed cell for the elastic constants, 2 runs (1 atom, 27×27×27 k-mesh, 1 step): 5.2 to 5.6 min each on 4 vCPUs (Intel Xeon).", "Together these used 2.5 vCPU-hours."]}}